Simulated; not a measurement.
{"formula": "YSeBr", "space_group": "Pmmn", "property": "refractive index and optical absorption", "method": {"name": "r²SCAN+rVV10 by independent particles, moved to HSE06's gap, without excitons, local fields, phonons or spin–orbit coupling", "program": "dft", "known_error": "In our tests on 54 crystals with direct gaps over 1.2 eV, it missed the refractive index measured below the gap by 3% on average, while Abbe numbers were about a quarter too high, and absorption near the edge was often only half the measured."}, "notes": ["Local fields would lower the index and the absorption most for light polarised perpendicular to its layers. In our tests on four layered semiconductors, that index less the one within the layers was 0.2 to 0.6 too high, so a large birefringence may be half the real one, and a small one many times too small or of the wrong sign.", "The onsets share the error of HSE06's gap. In our tests on 150 semiconductors to which it gave 1 to 4 eV, HSE06 missed the measured gap by 0.3 eV on average, and was up to about 1 eV too narrow in ionic ones.", "The remaining notes are on the crystal's structure and ground state.", "The gap in r²SCAN+rVV10 is typically 20 to 30% too narrow, by our tests."], "caution": "Some of these results are doubtful; see the notes after them.", "structure": {"origin_choice": 2, "cell": {"a": 4.11, "b": 5.629, "c": 7.941}, "sites": [["Y", "2a", 0.25, 0.25, 0.1455], ["Se", "2b", 0.25, 0.75, 0.1054], ["Br", "2b", 0.25, 0.75, 0.6135]], "relaxed_in": "r²SCAN+rVV10", "starting_structure": "a calculated one, made by putting other elements into a structure from the Materials Project or the Crystallography Open Database and relaxing it with the learned potential PET-OMat"}, "values": {"refractive_index_at_long_wavelengths": 2.21, "electronic_permittivity": 4.86, "refractive_index_at_589_nm": 2.32, "refractive_index_at_589_nm_by_polarisation": {"along a": 2.31, "along b": 2.44, "along c": 2.2}, "birefringence_at_long_wavelengths": 0.174, "birefringence_at_589_nm": 0.239, "abbe_number": 14, "onset_of_direct_absorption_at_1_per_μm_eV": 3.8, "onset_above_band_gap_eV": 0.57, "onset_of_direct_absorption_at_10_per_μm_eV": 3.91, "direct_absorption_at_589_nm_per_μm": 0, "efficiency_of_an_ideal_solar_cell_0.5_μm_thick_by_direct_absorption_percent": 0.4}, "ground_state": {"method": "r²SCAN+rVV10", "program": "dft", "energy_above_hull_meV_per_atom": 0, "magnetic_order": "none"}, "notes_on_the_results": {"notes": ["Every transition is moved up by 0.52 eV, which makes the least direct gap 3.22 eV, as in HSE06. That is also its band gap.", "The transition across r²SCAN+rVV10's least direct gap, at Γ, is forbidden or nearly so: its Kane energy 2|p|²/m is under 0.01 eV. The first transition at that point whose mean Kane energy is 1 eV or more lies 0.60 eV higher.", "Direct absorption that is under 1 per μm, but can still matter in a thick piece, begins at the least direct gap of 3.22 eV.", "Some polarisation reaches 1 per μm at 3.79 eV, and at 3.97 eV all of them do, a spread of 0.19 eV. By axis, it is first reached at 3.82 eV along a, 3.79 eV along b and 3.97 eV along c.", "Up to 10 eV, the mean ε₂, smoothed by 0.1 eV, has peaks of 7.0 at 4.2 eV and 6.9 at 7.5 eV.", "Spin–orbit coupling, which is left out, narrows the least direct gap by 0.11 eV, and may move the onsets by as much.", "The remaining notes are on the crystal's structure and ground state.", "The crystal's relaxation moved far from the starting structure."]}, "run_times": {"this_property": ["HSE06 single point with band energies (6 atoms, 64 k-points, bands at 1 k-point): 12 s on 16 vCPUs (AMD EPYC).", "r²SCAN+rVV10 single point with independent-particle optics (6 atoms, 96 k-points, 48-point k-mesh for the optics, 77 bands, k·p interpolation between the k-points): 49 s on 4 vCPUs (AMD EPYC).", "r²SCAN+rVV10 single point with independent-particle optics (6 atoms, 96 k-points, 1 k-point for the optics, 24 empty bands): 15 s on 4 vCPUs (AMD EPYC).", "Together these used 7.5 vCPU-minutes."]}}